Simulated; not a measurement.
{"series": "Fe on Si's site in different crystals", "what_changes": "the host, in order of its band gap", "about": "These values are gathered from the members' own records, and the series may have further members that aren't given here. A pair of members is compared in the methods that have both. The methods disagree on it if two put it in opposite orders, each by more than any stated margin, and it's otherwise too close to tell if one is within that margin. Signs are counted likewise. A percentage is null where the mean size is within the margin. Agreement between methods doesn't show that they're right.", "quantities": [{"quantity": "the donor level, at which it stops being positive, in eV below the conduction-band bottom", "methods_and_checks": ["Each member is one guest atom in a supercell at one k-point, corrected for the cell's size, and usually by a larger cell in r²SCAN, which in narrow gaps has four. With VASP its structures were searched for in PBEsol and relaxed in r²SCAN, with rVV10 where that is named. The hybrids HSE06 and DD-RSH-CAM, in our DFT code, start mainly from those and from each other's, and r²SCAN's levels are set against HSE06's band edges, so the three aren't independent. Spin–orbit coupling is left out. Where an element has several sites, members may be on different ones. A value that isn't settled is left out, and the members' own records have further doubts. On 104 measured levels r²SCAN was 14% of the gap off on average, which passed our mark. It missed on 3d metals on a site and in Ge. On 105 measured levels HSE06 was 13% of the gap off on average, which passed our mark. It missed on 3d metals on a site, on interstitials and in Ge. On 98 measured levels DD-RSH-CAM was 16% of the gap off on average, which passed our mark. It missed on 3d metals on a site, on interstitials, in Ge, on single acceptors, on interstitial hydrogen and on 3d metals. The tests of the method as it's run here weren't blind: the calculation, and our rules for which values count, were refined after results on those cases had been seen, though nothing was fitted to them. In earlier blind tests against measurement, all three passed our mark on hydrogen and missed it on single donors, and r²SCAN passed it on 3d metals and missed it on single acceptors. A level in the gap is never negative, so the tally of signs says nothing here."], "members": [{"member": "GeSi3 (P-4m2)", "note": "None is counted, though there may be one, in each method."}, {"member": "GeSi (F-43m)", "note": "None is counted, though there may be one, in each method. It was also given starting structures that our other runs suggested, which other members may have lacked."}, {"member": "Si (Fd-3m)", "note": "It was also given starting structures that our other runs suggested, which other members may have lacked.", "r²SCAN": 0.84, "HSE06": 1.0, "DD-RSH-CAM": 0.96}, {"member": "SiC (F-43m)", "r²SCAN": 1.22, "HSE06": 1.65, "DD-RSH-CAM": 1.95}, {"member": "SiC (P6_3mc)", "r²SCAN": 2.23, "HSE06": 2.67, "DD-RSH-CAM": 2.94}, {"member": "Si2CN4 (Aea2)", "r²SCAN": 5.08, "HSE06": 5.72, "DD-RSH-CAM": 6.55}, {"member": "Si3N4 (P6_3/m)", "note": "None is counted, though there may be one, in HSE06.", "r²SCAN": 5.27, "DD-RSH-CAM": 6.49}, {"member": "ZrSiO4 (I4_1/amd)", "note": "It isn't settled in DD-RSH-CAM.", "r²SCAN": 4.79, "HSE06": 5.31}, {"member": "Si3N4 (P31c)", "note": "It has no larger supercell.", "r²SCAN": 5.4, "HSE06": 6.06, "DD-RSH-CAM": 6.73}, {"member": "Si2ON2 (Cmc2_1)", "r²SCAN": 5.78, "HSE06": 6.41, "DD-RSH-CAM": 6.91}, {"member": "HfSiO4 (I4_1/amd)", "note": "It is (+1/−1) in DD-RSH-CAM. It has no larger supercell.", "r²SCAN": 5.62, "HSE06": 6.09, "DD-RSH-CAM": 7.12}, {"member": "SiO2 (P3_221)", "r²SCAN": 6.61, "HSE06": 7.34, "DD-RSH-CAM": 8.56}], "agreement": {"margin": 0.05, "all methods": {"on_each_member's_sign": {"agree": 10, "disagree": 0}, "on_each_pair's_order": {"agree": 41, "disagree": 2, "too_close_to_tell": 1}}, "HSE06 against r²SCAN": {"on_each_member's_sign": {"agree": 9, "disagree": 0}, "on_each_pair's_order": {"agree": 35, "disagree": 0, "too_close_to_tell": 1}, "mean_absolute_difference_as_percent_of_the_mean_size": 12.5, "mean_absolute_difference_in_changes_between_members_as_percent_of_their_mean_size": 8.0}, "DD-RSH-CAM against r²SCAN": {"on_each_member's_sign": {"agree": 9, "disagree": 0}, "on_each_pair's_order": {"agree": 34, "disagree": 2}, "mean_difference": 1.13, "mean_absolute_difference_as_percent_of_the_mean_size": 26.7, "mean_absolute_difference_in_changes_between_members_as_percent_of_their_mean_size": 25.9}}}, {"quantity": "the acceptor level, at which it turns negative, in eV above the valence-band top", "methods_and_checks": ["Each member is one guest atom in a supercell at one k-point, corrected for the cell's size, and usually by a larger cell in r²SCAN, which in narrow gaps has four. With VASP its structures were searched for in PBEsol and relaxed in r²SCAN, with rVV10 where that is named. The hybrids HSE06 and DD-RSH-CAM, in our DFT code, start mainly from those and from each other's, and r²SCAN's levels are set against HSE06's band edges, so the three aren't independent. Spin–orbit coupling is left out. Where an element has several sites, members may be on different ones. A value that isn't settled is left out, and the members' own records have further doubts. On 104 measured levels r²SCAN was 14% of the gap off on average, which passed our mark. It missed on 3d metals on a site and in Ge. On 105 measured levels HSE06 was 13% of the gap off on average, which passed our mark. It missed on 3d metals on a site, on interstitials and in Ge. On 98 measured levels DD-RSH-CAM was 16% of the gap off on average, which passed our mark. It missed on 3d metals on a site, on interstitials, in Ge, on single acceptors, on interstitial hydrogen and on 3d metals. The tests of the method as it's run here weren't blind: the calculation, and our rules for which values count, were refined after results on those cases had been seen, though nothing was fitted to them. In earlier blind tests against measurement, all three passed our mark on hydrogen and missed it on single donors, and r²SCAN passed it on 3d metals and missed it on single acceptors. A level in the gap is never negative, so the tally of signs says nothing here."], "members": [{"member": "GeSi3 (P-4m2)", "DD-RSH-CAM": 0.3}, {"member": "GeSi (F-43m)", "note": "It was also given starting structures that our other runs suggested, which other members may have lacked.", "r²SCAN": 0.5, "HSE06": 0.33, "DD-RSH-CAM": 0.3}, {"member": "Si (Fd-3m)", "note": "It was also given starting structures that our other runs suggested, which other members may have lacked.", "r²SCAN": 0.71, "HSE06": 0.5, "DD-RSH-CAM": 0.43}, {"member": "SiC (F-43m)", "r²SCAN": 1.54, "HSE06": 1.01, "DD-RSH-CAM": 0.96}, {"member": "SiC (P6_3mc)", "r²SCAN": 1.43, "HSE06": 0.94, "DD-RSH-CAM": 0.89}, {"member": "Si2CN4 (Aea2)", "r²SCAN": 1.42, "HSE06": 0.88, "DD-RSH-CAM": 1.64}, {"member": "Si3N4 (P6_3/m)", "r²SCAN": 1.23, "HSE06": 0.61, "DD-RSH-CAM": 1.36}, {"member": "ZrSiO4 (I4_1/amd)", "note": "It isn't settled in DD-RSH-CAM.", "r²SCAN": 2.37, "HSE06": 1.81}, {"member": "Si3N4 (P31c)", "note": "It has no larger supercell.", "r²SCAN": 1.68, "HSE06": 1.09, "DD-RSH-CAM": 1.35}, {"member": "Si2ON2 (Cmc2_1)", "r²SCAN": 1.74, "HSE06": 1.1, "DD-RSH-CAM": 1.85}, {"member": "HfSiO4 (I4_1/amd)", "note": "It is (+1/−1) in DD-RSH-CAM. It has no larger supercell.", "r²SCAN": 2.41, "HSE06": 1.96, "DD-RSH-CAM": 1.77}, {"member": "SiO2 (P3_221)", "r²SCAN": 2.91, "HSE06": 2.3, "DD-RSH-CAM": 3.63}]}, {"quantity": "formation energy from the elements at 0 K, with the Fermi level in mid-gap, in eV", "methods_and_checks": ["The guest comes from its element at 0 K, and any atom that it replaces returns to its own, so no compound limits their chemical potentials. The Fermi level is in the middle of HSE06's gap, and each method has its own lowest charge there. The elements have r²SCAN's structures and magnetic orders in each method, but for weak moments and moves worth under 0.05 eV, and any change that r²SCAN found in a larger supercell is added in each. Unless it's noted otherwise, the r²SCAN and rev-vdW-DF2 values are VASP's, shifted by our DFT code's difference from it on single points in r²SCAN. The HSE06 value comes from the same code and supercells as its levels, with no dispersion forces. The rev-vdW-DF2 value comes from single points in VASP on r²SCAN's structures and spins, at each charge within 0.5 eV of the lowest in r²SCAN. HSE06's and rev-vdW-DF2's formation energies haven't been checked against measurements."], "members": [{"member": "GeSi3 (P-4m2)", "note": "The charge in mid-gap is 0 in r²SCAN, −1 in HSE06, 0 in rev-vdW-DF2. HSE06's value rests on elemental Fe, and a hybrid is poorly suited to a magnetic metal.", "r²SCAN": 2.42, "HSE06": 2.24, "rev-vdW-DF2": 2.5}, {"member": "GeSi (F-43m)", "note": "The charge in mid-gap is −1 in r²SCAN, −1 in HSE06, 0 in rev-vdW-DF2. HSE06's value rests on elemental Fe, and a hybrid is poorly suited to a magnetic metal. It was also given starting structures that our other runs suggested, which other members may have lacked.", "r²SCAN": 2.1, "HSE06": 1.88, "rev-vdW-DF2": 2.25}, {"member": "Si (Fd-3m)", "note": "The charge in mid-gap is 0 in r²SCAN, −1 in HSE06, 0 in rev-vdW-DF2. HSE06's value rests on elemental Fe, and a hybrid is poorly suited to a magnetic metal. It was also given starting structures that our other runs suggested, which other members may have lacked.", "r²SCAN": 2.59, "HSE06": 2.49, "rev-vdW-DF2": 2.69}, {"member": "SiC (F-43m)", "note": "The charge in mid-gap is 0 in r²SCAN, −1 in HSE06, 0 in rev-vdW-DF2. HSE06's value rests on elemental Fe, and a hybrid is poorly suited to a magnetic metal.", "r²SCAN": 3.76, "HSE06": 3.77, "rev-vdW-DF2": 3.4}, {"member": "SiC (P6_3mc)", "note": "The charge in mid-gap is −1 in r²SCAN, −1 in HSE06, 0 in rev-vdW-DF2. HSE06's value rests on elemental Fe, and a hybrid is poorly suited to a magnetic metal.", "r²SCAN": 3.62, "HSE06": 3.24, "rev-vdW-DF2": 3.41}, {"member": "Si2CN4 (Aea2)", "note": "HSE06's value rests on elemental Fe, and a hybrid is poorly suited to a magnetic metal.", "r²SCAN": 3.49, "HSE06": 2.99, "rev-vdW-DF2": 3.82}, {"member": "Si3N4 (P6_3/m)", "note": "HSE06's value rests on elemental Fe, and a hybrid is poorly suited to a magnetic metal.", "r²SCAN": 3.31, "HSE06": 2.75, "rev-vdW-DF2": 3.72}, {"member": "ZrSiO4 (I4_1/amd)", "note": "HSE06's value rests on elemental Fe, and a hybrid is poorly suited to a magnetic metal.", "r²SCAN": 5.36, "HSE06": 4.75, "rev-vdW-DF2": 5.71}, {"member": "Si3N4 (P31c)", "note": "HSE06's value rests on elemental Fe, and a hybrid is poorly suited to a magnetic metal. It has no larger supercell.", "r²SCAN": 3.42, "HSE06": 2.85, "rev-vdW-DF2": 3.85}, {"member": "Si2ON2 (Cmc2_1)", "note": "HSE06's value rests on elemental Fe, and a hybrid is poorly suited to a magnetic metal.", "r²SCAN": 3.93, "HSE06": 3.36, "rev-vdW-DF2": 4.21}, {"member": "HfSiO4 (I4_1/amd)", "note": "HSE06's value rests on elemental Fe, and a hybrid is poorly suited to a magnetic metal. It has no larger supercell.", "r²SCAN": 5.13, "HSE06": 4.6, "rev-vdW-DF2": 5.6}, {"member": "SiO2 (P3_221)", "note": "HSE06's value rests on elemental Fe, and a hybrid is poorly suited to a magnetic metal.", "r²SCAN": 5.44, "HSE06": 4.8, "rev-vdW-DF2": 5.64}], "agreement": {"margin": 0.1, "all methods": {"on_each_member's_sign": {"agree": 12, "disagree": 0}, "on_each_pair's_order": {"agree": 53, "disagree": 7, "too_close_to_tell": 6}}, "HSE06 against r²SCAN": {"on_each_member's_sign": {"agree": 12, "disagree": 0}, "on_each_pair's_order": {"agree": 62, "disagree": 1, "too_close_to_tell": 3}, "mean_difference": -0.404, "mean_absolute_difference_as_percent_of_the_mean_size": 10.9, "mean_absolute_difference_in_changes_between_members_as_percent_of_their_mean_size": 19.7}, "rev-vdW-DF2 against r²SCAN": {"on_each_member's_sign": {"agree": 12, "disagree": 0}, "on_each_pair's_order": {"agree": 55, "disagree": 6, "too_close_to_tell": 5}, "mean_difference": 0.186, "mean_absolute_difference_as_percent_of_the_mean_size": 7.6, "mean_absolute_difference_in_changes_between_members_as_percent_of_their_mean_size": 22.4}}}]}